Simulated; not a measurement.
{"formula": "Hf3Fe8Si", "space_group": "R3m", "property": "relaxed structure and formation energy", "method": {"name": "r²SCAN", "program": "dft", "known_error": "On magnetic metals in our tests, it missed measured formation enthalpies by 0.08 eV per atom and volumes by 2% on average. Its competing phases and elements may have used any of our builds. Put on one zero, their energies agreed within 0.13 meV per atom in nine of ten, but about one magnetic run in fifty ended in another state."}, "notes": ["A learned potential took the relaxation's first steps, and DFT finished it. No distortion of lower symmetry was looked for, except any that an order of spins or orbitals brings, so the crystal may be unstable against one.", "The values with spin–orbit coupling rest on a further run, with no atom moved and the spins started along c. All the others leave it out.", "The hull is built from a list of measured and predicted phases of these elements, in the same method. Most of those were relaxed by a learned potential and then loosely by DFT, which in a few left the potential's cell as it was.", "In our tests the cohesive energies of 22 transition metals missed by 0.4 eV per atom on average, and a compound carries its elements' errors in proportion.", "The states at the Fermi level are averaged over about 0.1 eV.", "A label such as Hf1 counts that element's sites, in the structure's order.", "The formation energy is relative to hcp Hf, ferromagnetic bcc Fe and diamond Si.", "Our list of phases has no other structure of this formula, so none was compared.", "r²SCAN puts the magnetic metals Cr, Fe and Co too low in energy beside many of their compounds, so one that has been made can seem unstable, most of all where that element is among its competing phases. In our tests, the formation energies of CoSb, Co₂P, Zr₂Co, HfCo₂, FeGe, FeSi and Cr₃Si lay about 0.1 to 0.2 eV per atom above measured ones, but those of Pt's alloys with Cr or Fe (CrPt₃, FePt, FePt₃ and Fe₃Pt) lay about as far below.", "r²SCAN can give a metal moments that are too large, or that the real one lacks, and can choose the wrong order."], "values": {"formation_energy_eV_per_atom": -0.19, "energy_above_hull_meV_per_atom": 118, "cohesive_energy_eV_per_atom": 5.28, "band_gap_eV": 0.0, "states_at_fermi_level_per_eV_per_atom": 0.4, "unenhanced_sommerfeld_coefficient_mJ_per_K2_per_mol_of_atoms": 0.95, "density_g_per_cm3": 10.09, "volume_Å3_per_atom": 13.85, "magnetic_order": "ferrimagnetic", "kind_of_order_is_decided_in_this_method": true, "net_moment_μB_per_formula_unit": 15.78, "formation_energy_with_spin_orbit_eV_per_atom": -0.193, "band_gap_with_spin_orbit_eV": 0.0, "states_at_fermi_level_with_spin_orbit_per_eV_per_atom": 0.4, "dimensions_of_bonding": 3, "is_polar": true, "nearest_neighbours_Å": {"Fe–Fe": 2.42, "Fe–Si": 2.76, "Hf–Fe": 2.79}, "neighbours": {"Hf1": "12 Fe (3 at 2.79, 3 at 2.87 and 6 at 2.89 Å), 3 Si at 2.95 Å and 1 Hf at 3.05 Å", "Hf2": "12 Fe at 2.88 Å and 4 Hf (3 at 3.04 and 1 at 3.05 Å)", "Hf3": "12 Fe (6 at 2.82, 3 at 2.90 and 3 at 2.99 Å), 1 Si at 2.97 Å and 3 Hf at 3.04 Å", "Fe1": "6 Fe (3 at 2.42 and 3 at 2.44 Å), 3 Si at 2.86 Å and 3 Hf at 2.87 Å [icosahedron]", "Fe2": "6 Fe at 2.46 Å and 6 Hf (3 at 2.88 and 3 at 2.90 Å) [icosahedron]", "Fe3": "6 Fe (1 at 2.44, 2 at 2.45 and 3 at 2.46 Å), 1 Si at 2.76 Å and 5 Hf (2 at 2.88, 2 at 2.89 and 1 at 2.99 Å) [icosahedron]", "Fe4": "6 Fe (1 at 2.42, 2 at 2.44 and 3 at 2.46 Å), 4 Hf (1 at 2.79, 2 at 2.82 and 1 at 2.88 Å) and 2 Si at 2.91 Å [icosahedron]", "Si": "12 Fe (3 at 2.76, 3 at 2.86 and 6 at 2.91 Å) and 4 Hf (3 at 2.95 and 1 at 2.97 Å)"}, "lowest_mixture_of_other_formulas": [{"formula": "HfFe5", "space_group": "F-43m", "share_of_atoms": 0.5, "formation_energy_eV_per_atom": -0.133, "structure_is_by_analogy": true}, {"formula": "Hf2Fe3Si", "space_group": "P6_3/mmc", "share_of_atoms": 0.5, "formation_energy_eV_per_atom": -0.483, "structure_is_from": "the Materials Project"}], "energy_above_that_mixture_meV_per_atom": 118}, "structure": {"cell": {"a": 4.907, "c": 23.906}, "sites": [["Hf", "3a", 0, 0, 0], ["Hf", "3a", 0, 0, 0.1277], ["Hf", "3a", 0, 0, 0.5076], ["Fe", "3a", 0, 0, 0.3147], ["Fe", "3a", 0, 0, 0.8153], ["Fe", "9b", 0.1671, 0.8329, 0.3976], ["Fe", "9b", 0.1673, 0.8327, 0.8994], ["Si", "3a", 0, 0, 0.6317]], "relaxed_in": "r²SCAN", "before_relaxation": {"source": "a guess, made by putting other elements into a known structure and scaling its cell", "space_group": "R3m", "cell": {"a": 4.881, "c": 23.92}, "sites": [["Hf", "3a", 0, 0, 0], ["Hf", "3a", 0, 0, 0.1255], ["Hf", "3a", 0, 0, 0.5021], ["Fe", "3a", 0, 0, 0.3134], ["Fe", "3a", 0, 0, 0.8132], ["Fe", "9b", 0.1661, 0.8339, 0.3974], ["Fe", "9b", 0.1669, 0.8331, 0.8959], ["Si", "3a", 0, 0, 0.6271]]}}, "run_times": {"relaxation_and_ground_state": ["The learned potential PET-OMat, first guess at the structure, which DFT may not use (12 atoms): 8 s on 4 vCPUs (AMD EPYC).", "r²SCAN single point, 2 runs (12 atoms, spin-polarised): 89 s (64 k-points) and 2.1 min (256 k-points, light settings) on 4 vCPUs (Intel Xeon).", "r²SCAN relaxation, 4 runs (spin-polarised): from 15 s (12 atoms, 256 k-points, 6 steps) to 81 s (12 atoms, 256 k-points, 7 steps) on 16 vCPUs (AMD EPYC), summing to 3.0 min.", "r²SCAN single point, 9 runs (12 atoms, 256 k-points, light settings): from 28 s to 3.2 min (spin-polarised) on 4 vCPUs (Intel Xeon), summing to 11 min.", "r²SCAN single point, 15 runs (spin-polarised): from 14 s (24 atoms, 128 k-points, light settings) to 68 s (24 atoms, 392 k-points) on 16 vCPUs, summing to 6.1 min.", "r²SCAN single point with band energies (12 atoms, 784 k-points, bands at 150 k-points, spin-polarised): 35 s on 16 vCPUs (AMD EPYC).", "r²SCAN single point with density of states (12 atoms, 108 k-points, 864-point k-mesh for the density of states, spin-polarised): 17 s on 16 vCPUs (AMD EPYC).", "r²SCAN+SOC single point with density of states (12 atoms, 108 k-points, 864-point k-mesh for the density of states): 39 s on 16 vCPUs (AMD EPYC).", "Together these used 3.8 vCPU-hours."]}}